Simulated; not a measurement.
{"formula": "Ag2MgGeS4", "space_group": "I-4", "property": "point defect", "of": {"defect": "Ge vacancy"}, "method": {"name": "r²SCAN supercell at one k-point, searched from several starting structures in PBEsol, corrected for its size, and set against HSE06's band edges", "program": "VASP 6.6.1, with our DFT code for the band edges and the permittivity, and pydefect 0.10.1 for the correction", "known_error": "This sort of defect wasn't checked systematically, but donors' levels deeper than 0.1 eV were 0.4 eV from measured ones on average, and anion vacancies' 0.6 eV; formation energies were 0.5 eV off for Schottky and Frenkel pairs, nearly all in halides, and a like calculation of neutral oxygen vacancies was 0.8 eV off."}, "notes": ["Charges from +4 to −4 were calculated, in a supercell of 48 atoms whose images lie 10.6 Å apart. There, at one mean-value k-point, away from Γ, VASP relaxed 64 defect structures with PBEsol, and then, with r²SCAN, the best at each charge that the defect held. A relaxation stops, often at its first step in the second functional, once it is predicted to gain under 4 meV more in the first or 8 meV in the second, and that gain is counted. One that runs out of steps may have up to 50 meV left. The size correction (after Kumagai and Oba) uses a static permittivity of 7.9 to 8.3 by axis.", "The remaining notes are on the crystal's structure and ground state.", "r²SCAN puts Cu's and Ag's filled d levels too high, so such a compound's gap is typically 0.6 to 1.1 eV too narrow, and can close."], "caution": "Some of these results are doubtful; see the notes after them.", "values": {"host_band_gap_eV": 2.43, "stable_charges": null, "transition_levels": [{"charges": "+2/+1", "above_valence_band_eV": 0.83, "below_conduction_band_eV": 1.6}, {"charges": "+1/0", "above_valence_band_eV": null, "below_conduction_band_eV": null}, {"charges": "0/-2", "above_valence_band_eV": null, "below_conduction_band_eV": null}], "formation_energy_with_fermi_level_at_valence_band_top_eV": {"+3": 2.09, "+2": 1.21, "+1": 2.04, "0": null, "-1": 4.36, "-2": 5.03, "-3": 8.19, "-4": 10.87}, "formation_energy_with_fermi_level_in_mid_gap_eV": null, "growth_for_these_energies": {"favours_the_defect": "most", "chemical_potentials_from_elements_at_0_K_eV": {"Ge": -1.27}, "in_equilibrium_with": ["elemental S", "solid Ag₁₀Ge₃S₁₁ (structure by analogy)", "solid Ag₈GeS₆ from the Materials Project"]}, "opposite_growth": {"chemical_potentials_from_elements_at_0_K_eV": {"Ge": -0.22}, "in_equilibrium_with": ["elemental Ag", "solid Ag₁₀Ge₃S₁₁ (structure by analogy)", "solid Ag₈GeS₆ from the Materials Project"], "adds_to_formation_energy_eV": 1.05}, "unpaired_electrons": {"+2": 0, "+1": 1, "0": 0, "-2": 0}}, "structure": {"cell": {"a": 5.754, "c": 10.812}, "sites": [["Ag", "2a", 0, 0, 0], ["Ag", "2c", 0, 0.5, 0.25], ["Mg", "2b", 0, 0, 0.5], ["Ge", "2d", 0, 0.5, 0.75], ["S", "8g", 0.217, 0.2689, 0.6314]], "relaxed_in": "r²SCAN", "starting_structure": "a calculated one, made by putting other elements into a structure from the Materials Project or the Crystallography Open Database and relaxing it with the learned potential PET-OMat"}, "ground_state": {"method": "r²SCAN", "program": "our DFT code", "energy_above_hull_meV_per_atom": 3, "magnetic_order": "none"}, "notes_on_the_results": {"notes": ["Aligned by the mean electrostatic potential, HSE06's valence-band top lies 0.50 eV below r²SCAN's, and its conduction-band bottom 0.19 eV above r²SCAN's, whose gap is 1.73 eV with the supercell's settings. Unless it is said below, a deep level stays put while those edges move, so its depth changes by that edge's shift.", "At a charge of −2, one Mg atom nearby moves 4.0 Å, into the empty site, and then has 4 S at 2.32 to 2.53 Å, and two S have formed a bond of 2.14 Å. At a charge of +1, with one unpaired electron and 70% of the atoms' spin on two S, one S atom nearby moves 2.2 Å, into the empty site, and then has 2 S at 2.08 Å. At a charge of +2, one S atom nearby moves 2.2 Å, into the empty site, and then has 3 S at 2.08 to 2.11 Å.", "At a charge of 0 it or the atoms near it can rearrange, but the best such structure that was found misses being stable by 0.39 eV where it comes nearest: one S atom nearby moves 1.0 Å, and then has 1 S at 2.04 Å and 1 Mg at 2.45 Å, while one other S atom moves 0.9 Å.", "These energies put the crystal 3 meV per atom above its competing phases of other formulas, which is within the functional's error, so it is taken as level with them, which narrows the chemical potentials' range or fixes them.", "The following capture's numbers are only for information, and aren't settled, since the energy of one of its two charges isn't. At a charge of 0 the defect can capture a hole from the valence-band top, which frees 1.38 eV. The atoms then rearrange, by 21.1 amu^½ Å in mass-weighted distance, and give 0.74 eV to phonons, so the emission peaks at 0.64 eV. Of that relaxation, 0.03 eV is the correction for the cell's size, mostly for the ions' polarisation beyond it. The motion and its forces are only those within the cell. An atom moves by 1.5 Å or more, so that distance is too long if a like site lies nearer. By the forces that set off that motion, the phonons' mean energy is 12 meV, and so the Huang–Rhys factor is 61. That makes the band 0.22 eV wide at half its height in the cold, and 0.47 eV at 300 K. The two states' parabolas cross 0.14 eV up, which is the classical barrier to capture without light. Any error in HSE06's gap passes into these energies. This capture is at the level (+1/0), 1.38 eV above the valence-band top and 1.04 eV below the conduction-band bottom. That isn't among the levels above, since the state at a charge of 0 misses being stable by 0.39 eV where it comes nearest. In that state, one S atom nearby moves 1.0 Å, and then has 1 S at 2.04 Å and 1 Mg at 2.45 Å, while one other S atom moves 0.9 Å.", "At a charge of +4, +1 and 0 at least one starting structure didn't settle, or rearranged the whole cell, and is left out. At a charge of −2 or above, the vacancy's holes can bond the anions around it in many ways. So further starting structures brought those anions together, or moved one towards the empty site. The most promising new structures, if any, were also relaxed in r²SCAN, and count where it finds them clearly lower. A still lower one isn't ruled out.", "The closed shell at a charge of 0 came out unstable beside a stable open one, from whose structure it wasn't started. So a lower form or spin of it may have been missed, and its energy and levels aren't settled. That charge may be the lowest in mid-gap, so the energy there isn't settled. With the Fermi level at the conduction-band bottom, Mg on Ge's site and a distant vacancy of Mg together cost 2.0 eV less, so there this vacancy may turn into such a pair.", "These numbers aren't settled, and are only for information. The charges that came out stable are +2, +1 and −2. With the Fermi level at the valence-band top, the formation energy came out at 3.42 eV at a charge of 0. Counted from the valence-band top, the runs put the level (+1/−2) at 1.00 eV. In mid-gap the formation energy came out at 2.61 eV.", "With the Fermi level at the valence-band top, the formation energy is 3.43 eV at a charge of +4. By these runs that charge is never stable, and in a larger cell the defect may not keep it.", "At a charge of +3, where it isn't stable, the last carriers may be the band's own, which only so small a cell holds near the defect. The size correction reaches 3.3 eV, so the energy at a charge of −3 and −4 is less sure. At a charge of −2 it has in effect become Mg on Ge's site beside a vacancy of Mg. At a charge of +2 it has in effect become S on Ge's site beside a vacancy of S. No barrier to that change was calculated, so a plain vacancy may persist, with other levels. Only the nearest neighbours are listed, so longer bonds may be left out. HSE06 often makes so wide a gap too narrow, by a few tenths of an eV or, in the widest, by over 2 eV, so levels may lie further from one edge or both than is given, and one just inside the true gap may be missed. The edges' error also passes into the formation energies of charged states, and of those with a shallow or localised carrier."]}, "run_times": {"this_property": ["Our DFT code, r²SCAN single point (8 atoms, 4×4×4 k-mesh): 7 s on 4 vCPUs (AMD EPYC).", "Our DFT code, HSE06 single point with band energies (8 atoms, 4×4×4 k-mesh, bands at 1 k-point): 36 s on 16 vCPUs (AMD EPYC).", "Our DFT code, r²SCAN single point with band energies (8 atoms, 5×5×5 k-mesh, bands at 4 k-points): 7 s on 4 vCPUs (AMD EPYC).", "Our DFT code, r²SCAN DFPT Γ-point phonons, permittivity and Born charges with their ground state (8 atoms, 75 k-points, further k-points of its own for the field's response): 33 s on 16 vCPUs (AMD EPYC).", "pydefect, finite-size charge corrections, 66 runs: 2 to 3 s each on 4 vCPUs, summing to 2.4 min.", "Its runs, timed or not, include those on the perfect crystal, and any on an element, but not those behind its hull of competing phases."]}}